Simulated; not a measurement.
{"subject": "Diffusion of one Ge adatom on Si(111), with one CH₃ on each top Si atom", "series": ["Adatoms on Si(111), with one CH₃ on each top Si atom, in which the adatom changes"], "substrate": "The cell has C₉H₃₆Si₅₄ and one adatom, in 11.53 × 11.53 Å at 120°, and is 26.4 Å high. The slab was cut from the bulk crystal, with 3 bilayers and an H-capped back. The lowest bilayer and its H are held. Its lattice constants are r²SCAN+rVV10's. The clean slab was relaxed in each semilocal method, also from one random shake, which found nothing lower by over 0.02 eV.", "method": {"r²SCAN+rVV10": "Plane-wave PAW in the DFT code, with a cutoff of 510 eV (the middle of a smooth one), 2 × 2 k-points centred on Γ, Gaussian smearing of 0.01 eV extrapolated to zero, and a dipole correction. Spin is collinear, with a free moment. Each site and saddle is converged to 0.03 eV/Å on DFT's own forces, and each saddle's DFT curvature along its path is negative or nearly zero, unless a doubt says otherwise. Forces had an SCF tolerance of 1e-6 eV an atom, which is looser than the default. Each energy had the default, and the program's search for lower electronic states.", "rev-vdW-DF2": "Converged in the same way in the same cell, with a cutoff of 510 eV. Its points began at r²SCAN+rVV10's, and it had no search of its own for other sites or paths.", "PBEsol": "Converged in the same way in the same cell, with a cutoff of 510 eV. Its points began at r²SCAN+rVV10's, and it had no search of its own for other sites or paths.", "HSE06+D3(BJ)": "Single points on r²SCAN+rVV10's structures, at 510 eV, with the search for lower electronic states. D3 has its published weights, under which its coefficients can jump along a path, so the barriers are HSE06's without it. Only each route's highest saddle was repeated.", "search": "The learned potential PET-MAD-S v1.6.0 and then PET-OMat-S v1.0.0 and then PET-MAD-S v1.6.0, corrected to this case's 290 r²SCAN+rVV10 points, proposed the structures. From 8 unlike places it found 98 sites and traced 78 paths between sites. Exchange with the surface's atoms isn't covered. Those counts may include copies that differ only by a turn of a methyl group. Every energy here is DFT's, but which sites a saddle joins, and the stability of each point in other directions, rest on that corrected potential. Two uncorrected potentials also relaxed starts on and between the surface's caps. DFT tried 4 proposals of theirs, which gave no site under the lowest until then. Routes that stop at a minimum beneath the surface weren't sought.", "left_out": "The energies have no zero-point or thermal part, and no spin–orbit coupling. The cell is neutral, and the surface has no defects but those named."}, "known_errors": ["Against 87 measured barriers on flat faces, mostly of metals, r²SCAN+rVV10's median error is 26% (0.08 eV), more often too high than too low, which misses our mark of 20%. Between cases that share an adatom or a substrate and differ by over 0.1 eV, it has the right order in 169 of 186 pairs, with a mean error of 47% of the mean difference. The measurements have errors too, and those of different laboratories sometimes differ severalfold. Only 9 of them aren't on metals (Ge(001), Si(001), TiO2(110), graphene), and there the median error is 31% (0.09 eV), or 26% in PBEsol.", "Against 26 measured adsorption energies of metal atoms, nearly all on metals, r²SCAN+rVV10's median error is 26% (0.53 eV; always guessing the measured median gives 15%), and it binds too strongly in 21. That misses our mark of 10%.", "A harder search from other starts, begun on another potential, was made for 19 random cases of this sort (4 slower ones, on the less symmetric faces above all, had not ended, and may do worse). It changed 1 of 18 barriers by over 0.03 eV (+0.12 eV), and 3 more had a value in only one of the searches. Rearranged structures are only met by chance, and it met one over 0.1 eV below the usual search's lowest in 4 of those cases. In one its lowest site was 0.1 eV (3%) lower.", "Thicker or wider slabs of this sort weren't tried with an adatom."], "meanings": "An adsorption energy is from the clean slab and the free atom, and is negative where the atom binds. A barrier for hopping is the highest saddle on the lowest route that was found from the adatom's lowest site to a copy of it, less that site's energy. A structure counts as rearranged, and not as a site, if an atom of the slab has left its place, or if the adatom lies over 2 Å below where it would touch the slab from above (by covalent radii). The capping C isn't counted in that height, so a site may lie between the caps or under them. At a site no such C has come off the slab. Hydrogen isn't counted in that height, and at a site the hydrogens may have turned, and one may have left its atom, by up to 4.2 Å.", "doubts": ["Some of these results are doubtful; see the notes after them."], "energies_eV": {"adsorption energy at the search's lowest site, which is only metastable": {"r²SCAN+rVV10": -0.423, "rev-vdW-DF2": -0.399, "PBEsol": -0.429, "HSE06+D3(BJ)": -0.465}, "adsorption energy in a structure with a surface bond to H opened": {"r²SCAN+rVV10": -1.212, "rev-vdW-DF2": -1.226, "PBEsol": -1.433}}, "not_found": ["r²SCAN+rVV10 has no barrier for hopping in the easiest direction, as its search ended with no route whose site and highest saddle it had both matched to converged ones."], "agreement_between_methods": ["The adsorption energy spans 0.066 eV among these 4 methods, or 15% of their mean size.", "The adsorption energy in a structure with a surface bond to H opened spans 0.221 eV among these 3 methods, or 17% of their mean size.", "They agree on the sign of each energy that more than one of them gives."], "sites_and_saddles_in_r²SCAN+rVV10": {"lowest site": {"nearest_neighbours_A": "1 H at 2.42, 1 H at 2.61, 1 H at 2.64, 1 C at 2.68", "height_over_the_clean_slab's_outermost_atom_A": 2.22, "most_displaced_atom_of_the_slab_but_any_H_that_keeps_its_bond": "Si, by 0.06 Å", "adatom's_Bader_charge_e": -0.02, "adatom's_Hirshfeld_moment_muB": 1.76, "cell's_moment_muB": 2.0, "highest_filled_and_lowest_empty_level_at_the_sampled_k_points_from_the_vacuum_eV": {"r²SCAN+rVV10": [-4.37, -3.15], "HSE06+D3(BJ)": [-4.61, -2.95]}, "atoms_around_the_adatom_A": "Ge 0.00 0.00 0.00; H -0.45 -0.52 -2.32; H 1.21 0.18 -2.31; H -0.22 1.26 -2.31; C 0.18 0.31 -2.66; H -2.68 0.18 -2.20; H 1.69 -2.12 -2.20; H -2.15 -2.09 -2.22; H 1.50 2.81 -2.20; H -0.73 -3.14 -2.22; H 3.39 -0.53 -2.22"}, "structure with a surface bond to H opened": {"found": "Apart from the search, by a relaxation that began with the atom inside such a bond. Here one C–H bond has gone from 1.09 to 2.68 Å, with that H 1.59 Å from the adatom. Any other method relaxed this structure.", "nearest_neighbours_A": "1 H at 1.59, 1 C at 2.00", "height_over_the_clean_slab's_outermost_atom_A": 1.16, "most_displaced_atom_of_the_slab_but_any_H_that_keeps_its_bond": "H, by 2.01 Å, with its neighbours 1 Ge at 1.59 Å", "adatom's_Hirshfeld_moment_muB": 0.0, "atoms_around_the_adatom_A": "Ge 0.00 0.00 0.00; H -0.32 1.53 0.27; C 1.29 0.32 -1.50; H -1.83 -0.48 -1.31; H 2.04 -0.47 -1.34; H 1.77 1.28 -1.27; H -0.38 -2.28 -1.12; H -2.19 1.28 -1.24; C -2.55 0.31 -1.58; H -0.14 2.95 -1.17; Si 1.09 0.30 -3.40; H -3.47 0.08 -1.04; C -0.83 -3.16 -1.58; H 2.02 -3.09 -1.15; H -1.85 -3.23 -1.19; C -0.79 3.72 -1.58; H -1.78 3.57 -1.16"}}, "clean_surface": {"band_edges_on_a_Γ_centred_3x3_mesh_from_the_vacuum_eV": {"r²SCAN+rVV10": [-3.96, -2.72], "HSE06+D3(BJ)": [-4.23, -2.56]}, "the_same_at_the_k_points_of_the_adatom's_runs,_which_can_miss_the_edges": {"r²SCAN+rVV10": [-3.96, -2.73], "HSE06+D3(BJ)": [-4.23, -2.56]}}, "free_atom": {"moment_muB": {"r²SCAN+rVV10": 2.0, "rev-vdW-DF2": 2.0, "PBEsol": 2.0, "HSE06+D3(BJ)": 2.0}}, "notes_on_the_results": {"doubts": ["The search's lowest site opens no bond of the surface's caps. A separate start, with the atom inside one of the surface's bonds to H, ended with one C–H bond open, 0.79 eV lower in r²SCAN+rVV10. So any barriers are those of a metastable adatom, and the barrier to that reaction wasn't calculated.", "The search in r²SCAN+rVV10 stopped at its limit of paths or time, with rival routes untraced, so a barrier may be too high."]}, "run_times": ["r²SCAN+rVV10 relaxation of a clean slab (99 atoms): 86 s on 16 vCPUs (AMD EPYC).", "search for sites and paths on the learned potential PET-MAD-S v1.6.0 (100 atoms): 211 s on 8 vCPUs (AMD EPYC).", "r²SCAN+rVV10 single points that steer the search in the DFT code, 27 runs (100 atoms): 66 to 602 s each on 16 vCPUs (AMD EPYC, AMD EPYC 9755, Intel Xeon, Intel Xeon Platinum 8488C).", "search for sites and paths on the learned potential PET-OMat-S v1.0.0, corrected to the DFT points so far (100 atoms): 12,400 s on 8 vCPUs (AMD EPYC).", "search for sites and paths on the learned potential PET-OMat-S v1.0.0, corrected to the DFT points so far, 6 runs (100 atoms): 7,485 to 12,458 s each on 16 vCPUs (AMD EPYC, Intel Xeon).", "r²SCAN+rVV10 points that settle a minimum, and its search for lower states, in the DFT code (100 atoms): 1,628 s on 16 vCPUs (Intel Xeon).", "r²SCAN+rVV10 points that settle a saddle, and its search for lower states, in the DFT code, 4 runs (100 atoms): 228 to 725 s each on 16 vCPUs (AMD EPYC, Intel Xeon).", "r²SCAN+rVV10 points that settle a minimum, and its search for lower states, in the DFT code, 11 runs (100 atoms): 52 to 97 s each on one H100.", "r²SCAN+rVV10 single points that steer the search in the DFT code, 46 runs (100 atoms): 11 to 34 s each on one H100.", "r²SCAN+rVV10 points that settle a saddle, and its search for lower states, in the DFT code, 10 runs (100 atoms): 34 to 83 s each on one H100.", "search for sites between the caps, on the learned potential PET-MAD-S v1.6.0 (100 atoms): 87 s on 16 vCPUs (AMD EPYC).", "search for sites between the caps, on the learned potential PET-OMat-S v1.0.0 (100 atoms): 166 s on 16 vCPUs (AMD EPYC).", "search for sites and paths on the learned potential PET-MAD-S v1.6.0, corrected to the DFT points so far, 5 runs (100 atoms): 6,802 to 13,890 s each on 16 vCPUs (AMD EPYC, Intel Xeon).", "r²SCAN+rVV10 single point of a clean slab, with the search for lower states, in the DFT code (99 atoms): 66 s on 16 vCPUs (AMD EPYC).", "r²SCAN+rVV10 states of a free atom in the DFT code (1 atoms): 141 s on 8 vCPUs (AMD EPYC).", "r²SCAN+rVV10 single point of a clean slab, for its band edges, in the DFT code (99 atoms): 8 s on one H200.", "rev-vdW-DF2 relaxation of a clean slab, 2 runs (99 atoms): 27 to 141 s each on 16 vCPUs (AMD EPYC).", "rev-vdW-DF2 points that settle a minimum, and its search for lower states, in the DFT code, 2 runs (100 atoms): 32 to 50 s each on one H100.", "PBEsol relaxation of a clean slab, 2 runs (99 atoms): 20 to 105 s each on 16 vCPUs (AMD EPYC, Intel Xeon).", "PBEsol points that settle a minimum, and its search for lower states, in the DFT code, 2 runs (100 atoms): 32 to 43 s each on one H100.", "rev-vdW-DF2 single point of a clean slab, with the search for lower states, in the DFT code (99 atoms): 82 s on 16 vCPUs (AMD EPYC).", "rev-vdW-DF2 states of a free atom in the DFT code (1 atoms): 90 s on 8 vCPUs (AMD EPYC).", "PBEsol single point of a clean slab, with the search for lower states, in the DFT code (99 atoms): 137 s on 16 vCPUs (Intel Xeon).", "PBEsol states of a free atom in the DFT code (1 atoms): 46 s on 8 vCPUs (AMD EPYC).", "HSE06+D3(BJ) single point of a clean slab, with the search for lower states, in the DFT code (99 atoms): 576 s on 32 vCPUs (AMD EPYC 9755).", "HSE06+D3(BJ) states of a free atom in the DFT code (1 atoms): 131 s on 8 vCPUs (Intel Xeon).", "HSE06+D3(BJ) single point of a clean slab, for its band edges, in the DFT code (99 atoms): 78 s on 32 vCPUs (AMD EPYC 9755).", "HSE06+D3(BJ) single points, with the search for lower states, in the DFT code (100 atoms): 29 s on one H100."]}